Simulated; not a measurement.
{"formula": "NdTaO4", "space_group": "P2_1/c", "property": "refractive index and optical absorption", "method": {"name": "r²SCAN by independent particles, moved to HSE06's gap, without excitons, local fields, phonons or spin–orbit coupling", "program": "our DFT code", "known_error": "We have no test with 4f electrons held in the core, and in our tests on 54 other crystals with direct gaps over 1.2 eV, it missed the refractive index measured below the gap by 3% on average."}, "notes": ["The 4f electrons of Nd are held in the core, so every transition from or to them is missing, and the real crystal can absorb light below these onsets.", "The onsets share the error of HSE06's gap. In our tests on 35 oxides of early transition metals to which it gave over 4 eV, HSE06's gap was always wider than the measured one, mostly an edge of absorption, by 1.0 eV on average.", "The remaining notes are on the crystal's structure and ground state.", "A real form can lie above another if it is made at high pressure or temperature. DFT can also misrank two forms, as r²SCAN puts rutile above anatase, and hcp Co above bcc.", "Nd is calculated as trivalent, with its 4f electrons held in the core, so their moment and levels are left out. Its PAW file is pslibrary's, regenerated with an added f projector that was set by agreement with VASP.", "The gap in r²SCAN is usually too narrow, but the 4f levels that are left out, above all Pr's and Tb's, can really lie inside a wide gap, and make the real one narrower still.", "The ground state's values with spin–orbit coupling are our DFT code's without it, plus the changes that VASP finds in r²SCAN, since our DFT code can't add it with our PAW files that hold 4f electrons in the core."], "caution": "Some of these results are doubtful; see the notes after them.", "structure": {"cell": {"a": 7.615, "b": 5.489, "c": 7.721, "beta": 99.99}, "sites": [["Nd", "4e", 0.152, 0.223, 0.3987], ["Ta", "4e", 0.3346, 0.7316, 0.1932], ["O", "4e", 0.1166, 0.5145, 0.1698], ["O", "4e", 0.1691, 0.5092, 0.6298], ["O", "4e", 0.3333, 0.6502, 0.9438], ["O", "4e", 0.4412, 0.0914, 0.7984]], "relaxed_in": "r²SCAN", "starting_structure": "a calculated one from the Materials Project"}, "values": {"refractive_index_at_long_wavelengths": 2.08, "electronic_permittivity": 4.34, "refractive_index_at_589_nm": 2.13, "refractive_index_at_589_nm_by_polarisation": {"at 39° from c": 2.1, "at 49° from a": 2.14, "along b": 2.14}, "birefringence_at_long_wavelengths": 0.039, "birefringence_at_589_nm": 0.04, "abbe_number": 35, "onset_of_direct_absorption_at_1_per_μm_eV": 5.35, "onset_above_band_gap_eV": 0.14, "onset_of_direct_absorption_at_10_per_μm_eV": 5.62, "direct_absorption_at_589_nm_per_μm": 0, "efficiency_of_an_ideal_solar_cell_0.5_μm_thick_by_direct_absorption_percent": 0.0}, "measured": ["Measured on NdTaO4 (M-type fergusonite, I2/a, C2/c): electronic permittivity 4.57 (ceramic, 300 K, infrared reflectivity fit)."], "ground_state": {"method": "r²SCAN", "program": "our DFT code", "energy_above_hull_meV_per_atom": 17, "magnetic_order_without_4f_moments": "none"}, "notes_on_the_results": {"notes": ["Every transition is moved up by 1.08 eV, which makes the least direct gap 5.35 eV, as in HSE06. The band gap in HSE06 is 5.21 eV, and without phonons nothing is absorbed between the two.", "The transition across r²SCAN's least direct gap, at Γ, is weak: its Kane energy 2|p|²/m is 0.30 eV, as a mean over polarisations. The first transition at that point whose mean Kane energy is 1 eV or more lies 0.67 eV higher.", "The polarisations' onsets lie close together: their spread, from where one reaches 1 per μm to where all do, is 0.05 eV.", "Up to 12 eV, the mean ε₂, smoothed by 0.1 eV, has peaks of 6.4 at 7.3 eV and 5.6 at 10.0 eV.", "Spin–orbit coupling, which is left out, narrows the least direct gap by an estimated 0.09 eV, and may move the onsets by as much.", "The remaining notes are on the crystal's structure and ground state.", "The crystal lies 17 meV per atom above another structure of this formula, one from the Materials Project in space group P2/c."]}, "run_times": {"this_property": ["Our DFT code, HSE06 single point with band energies (24 atoms, 18 k-points, bands at 10 k-points): 4.3 min on 16 vCPUs (AMD EPYC).", "Our DFT code, r²SCAN single point with independent-particle optics (24 atoms, 54 k-points, 206 bands, k·p interpolation between the k-points): 2.6 min on 4 vCPUs (AMD EPYC).", "Our DFT code, r²SCAN single point with independent-particle optics (24 atoms, 54 k-points, 1 k-point for the optics, 81 empty bands): 42 s on 4 vCPUs (AMD EPYC).", "Together these used 83 vCPU-minutes."]}}